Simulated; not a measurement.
{"formula": "Mg3BeAl8O16", "space_group": "P6_3mc", "property": "effective masses", "method": {"name": "r²SCAN without spin–orbit coupling or phonons, as the bare bands' conductivity masses, averaged over each edge's carriers at 300 K", "program": "The DFT code and BoltzTraP2 26.3.1", "known_error": "We have no test on bands as narrow as its holes', whose masses depend strongly on the functional, and whose real carriers often hop as small polarons, while in our tests the electrons' masses of 12 semiconductors were 8% off HSE06's."}, "notes": ["A carrier's mass is the harmonic mean over directions.", "The distance to the next band is the least at one k-point, among the states within 0.1 eV of the edge.", "Values are capped at 50 mₑ. A heavier mass is only rough, and the interpolation's noise can make it far too light.", "The remaining notes are on the crystal's structure and ground state.", "The gap in r²SCAN is typically 20 to 30% too narrow, by our tests."], "structure": {"cell": {"a": 5.662, "c": 18.38}, "sites": [["Mg", "2a", 0, 0, 0], ["Mg", "2b", "1/3", "2/3", 0.0625], ["Mg", "2b", "1/3", "2/3", 0.2504], ["Be", "2b", "1/3", "2/3", 0.7996], ["Al", "2a", 0, 0, 0.2899], ["Al", "2b", "1/3", "2/3", 0.5331], ["Al", "6c", 0.165, 0.835, 0.6597], ["Al", "6c", 0.4981, 0.5019, 0.405], ["O", "2a", 0, 0, 0.1052], ["O", "2b", "1/3", "2/3", 0.354], ["O", "2b", "1/3", "2/3", 0.7145], ["O", "2b", "1/3", "2/3", 0.9558], ["O", "6c", 0.1477, 0.8523, 0.219], ["O", "6c", 0.1786, 0.8214, 0.8432], ["O", "6c", 0.1848, 0.8152, 0.466], ["O", "6c", 0.4823, 0.5177, 0.6]], "relaxed_in": "r²SCAN", "starting_structure": "a calculated one from the Materials Project"}, "values": {"electron_mass_mₑ": 0.41, "electron_masses_by_direction_mₑ": {"in the ab plane": 0.4, "along c": 0.43}, "electron_density_of_states_mass_mₑ": 0.41, "effective_density_of_conduction_states_at_300_K_per_cm3": 6.6e+18, "conduction_bottom_at": "Γ", "distance_to_the_next_conduction_band_eV": 0.36, "hole_mass_mₑ": 6.6, "hole_masses_by_direction_mₑ": {"in the ab plane": 4.5, "along c": "over 50"}, "hole_density_of_states_mass_mₑ": 13, "effective_density_of_valence_states_at_300_K_per_cm3": 1.1e+21, "valence_top_at": "Γ", "distance_to_the_next_valence_band_eV": 0.0}, "ground_state": {"method": "r²SCAN", "program": "dft", "energy_above_hull_meV_per_atom": 24, "magnetic_order": "none"}, "notes_on_the_results": {"notes": ["Holes, whose edge lies at Γ: 4.54 mₑ in the ab plane and 64 along c, with a harmonic mean of 6.58. Their density-of-states mass, with all bands and valleys, is 12.6 mₑ. Two bands meet at the edge, to within 5 meV.", "The remaining notes are on the crystal's structure and ground state.", "The crystal lies 24 meV per atom above another structure of this formula, a measured one (COD 9009303) in space group P6_3mc too but with its atoms arranged differently."]}, "run_times": {"this_property": ["r²SCAN single point with band energies, 6 runs (56 atoms, 32 k-points): from 18 s (bands at 20 k-points) to 3.6 min (bands at 320 k-points) on 16 vCPUs, summing to 9.4 min.", "r²SCAN single point with band energies (56 atoms, 32 k-points, bands at 1 k-point): 29 s on 4 vCPUs (AMD EPYC).", "BoltzTraP2, band interpolation and Boltzmann transport (56 atoms, 18 bands, 144 irreducible k-points): 19 s on 4 vCPUs (AMD EPYC).", "Together these used 2.6 vCPU-hours."]}}